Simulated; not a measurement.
{"property": "core-level binding energies and their shifts (XPS)", "surface": "amorphous SiO₂ with 2.1 OSiMe₃ and 2.1 OH per nm²", "species": "CF3COOH (trifluoroacetic acid), after a reaction on the surface. It has become C3H4F3O2 (with CH3 from the slab, bonded to the surface's Si). Within the slab 1 Si–C bond opened.", "structure_from": "r²SCAN+rVV10 in our DFT code relaxed it, after a search with a learned potential. That search was for the whole adsorbate and met this product on the way, so other products may lie lower, and the barrier to it wasn't calculated. In that functional it lies at -1.72 eV from the clean slab and the free adsorbate.", "series": ["Core levels of the products of the adsorption of the carboxylic acids, RCOOH, on amorphous SiO₂ with 2.1 OSiMe₃ and 2.1 OH per nm², changing the group R", "Core levels of the products of the adsorption of CF3COOH on amorphous SiO₂, changing how the surface is ended"], "slab": "The slab was cut from a glass that the learned potential PET-MAD-S 1.6 quenched from the melt, and that r²SCAN+rVV10 relaxed to zero stress. Its lower part is held, and the cut bonds there are capped with H or OH. That potential chose which silanols to condense, and annealed the top, and r²SCAN+rVV10 then chose among several forms. SiMe₃ took the place of H in half of the silanols. Here its cell has 62 O, 32 Si, 37 H, 11 C and 3 F in all, on 1.45 nm², which makes 0.69 of the added species per nm². This is one patch of 1.5 nm² of one glass, whose sites differ from each other and from other patches'. It has strained small rings, and hollows about 5 Å deep. The clean face is metastable, as a rearranged form of a slab of 137 atoms lies about 0.1 eV lower in r²SCAN+rVV10.", "definition": "A binding energy is the energy that takes one electron out of that atom's core shell, with the other electrons relaxed and the nuclei held, as in the main line of an X-ray photoelectron spectrum (XPS). It counts from the clean face's vacuum level, with the substrate's own lines held where they are on the clean face, as spectra are aligned in practice. A measured spectrum counts from the sample's Fermi level, and so lies several eV lower, so it's the distances between the lines here, the substrate's included, that compare with one. A shift is this line less the other, so that a positive one is a higher binding energy. Its initial-state part is the change in the depth of the shell's Kohn–Sham level without a hole, and its final-state part is the rest, which is negative where the hole is better screened. Satellites, multiplets and vibrations are left out.", "method": "Plane-wave PAW DFT in VASP 6.6.1, in r²SCAN, HSE06 and PBEsol, all on that one structure, with a cutoff of 450 eV, real-space projectors, Gaussian smearing of 0.05 eV, the Γ point, and the Coulomb kernel cut off across the vacuum. The PAW files are O, Si_GW, H, C and F. Each energy is the difference of two self-consistent total energies, with and without the hole (ΔSCF). The hole is spherical and has no spin, and the rest of the core is frozen. The runs have no spin. The electron leaves the slab. Our own classical correction turns the thin slab, with a hole in every cell, into a thick solid with one hole. It treats the hole as a charge in a layered dielectric (after Komsa and Pasquarello, Phys. Rev. Lett. 110, 095505, 2013), whose permittivity is the slab's own answer to a field in r²SCAN. With a hole the bands' fillings are held, with few or no empty bands, so VASP's warnings of too few bands and of their order are expected. The energy is minimised until a step gains under 3 meV, or for at most 16 steps (twice, if those still gain over 30), in PBEsol from the ground state's orbitals, and then in each other functional from the last one's. That aims at the state which grows out of the ground state, though where the hole pulls an empty level down, electrons can drift into it. Charges are Bader's, from critic2, and count the hole's own. They're only a rough guide to a shift, since a hole makes its atom's basin swell, and the border between two atoms of one element moves easily. So a species' gain of Bader electrons overstates what the hole draws from the slab, most of all where its atom is bonded to the surface. A bond here is a distance within about 0.4 Å of the sum of two covalent radii.", "scale": "The calculation gives only differences, so each functional is made to match one measured line of each element, which no shift depends on: O 1s at 539.9 eV in H2O gas (as given by Ozaki et al., 2016); C 1s at 290.84 eV in CH4 gas (as given by Wang and Chong, 2025); F 1s at 694.31 eV in HF gas (as given by Beach, 1985); Si 2p3/2 at 107.1 eV in SiH4 gas (our estimate from the 107.3 eV that Ozaki et al., 2016 give for Si 2p, which we take for the doublet's centre).", "known_errors": "Our lab check was on OH, water and small molecules on oxides, half of them on TiO₂. r²SCAN missed 14 measured shifts between two lines of one element in one sample by 0.30 eV on average, or 11% of their mean size (HSE06 by 0.31 eV and PBEsol by 0.29 eV), and by 1.1 at most, and had the right sign in 14 of the 14 of 0.2 eV or more. It missed 4 distances between lines of unlike elements by 0.34 eV on average, or 0.16% (HSE06 by 0.26 eV and PBEsol by 0.53 eV), and by 0.5 at most. That met our own marks. It had no case like this one, with such a species on this sort of substrate, so these values' errors may be larger. On the molecules by which we chose the PAW files, r²SCAN's shifts differed on average from those of all-electron PySCF, whose whole core relaxes, by 0.03 eV for O (2%; 8 molecules; 0.05 eV in the final-state part alone), 0.05 eV for C (1%; 10 molecules; 0.03 eV in the final-state part alone), 0.03 eV for F (3%; 8 molecules; 0.01 eV in the final-state part alone) and 0.18 eV for Si (7%; 6 molecules; 0.11 eV in the final-state part alone). In tests on a few insulators and semiconductors, a line moved by 0.03 eV on average and 0.16 at most with the holes twice as far apart, at the same coverage (21 holes, in PBEsol); by 0.03 eV on average and 0.10 at most with a thicker slab (9 holes, in PBEsol); by 0.01 eV on average and 0.08 at most with a finer k-mesh (15 holes, in PBEsol); by 0.03 eV on average and 0.13 at most with a cutoff of 600 eV and exact projectors (9 holes, in r²SCAN). Between our thin slabs of one compound, the distance of the substrate's own lines from each other varies by up to about 0.4 eV (0.7 in SrTiO₃). No shift of a surface species from a free molecule was checked against measurements, and such a one also has the error of the face's vacuum level. The lines are for this coverage, and include the field of the species in the other cells. In three PBEsol tests outside metals, a quarter of the coverage moved a line by 0.14 to 0.37 eV, or 14 to 27% of the species' change to the vacuum level. A line also depends on its structure: bonds 0.02 Å shorter moved one molecule's Hf 4f by 0.22 eV.", "substrate": {"about": "Its own lines are of a hole on one atom near the clean slab's middle, which is only 7 Å under its outermost atoms, moved by their initial-state shifts to the mean of that element's atoms there.", "binding_energy_eV": {"Si 2p3/2": {"r²SCAN": 108.38, "HSE06": 108.42, "PBEsol": 108.13}, "O 1s": {"r²SCAN": 537.58, "HSE06": 537.54, "PBEsol": 537.54}}, "standard_deviation_of_those_atoms'_levels_in_r²SCAN_eV": {"Si": 0.18, "O": 0.16}, "electronic_permittivity_in_the_slab's_middle_in_r²SCAN": 2.3, "change_of_the_vacuum_level_from_the_clean_face's_in_r²SCAN_eV": 0.49}, "lines": [{"line": "O 1s", "atom": "O1", "which_is": "O in C2HF3O2, bonded to C, and to Si of the surface", "atoms_like_it_with_itself": 1, "bond_lengths_ang": {"C": [1.4], "surface Si": [1.66]}, "height_over_the_clean_face's_outermost_heavy_atom_ang": -0.2, "binding_energy_eV": {"r²SCAN": 537.09, "HSE06": 537.07, "PBEsol": 537.09}, "shifts": [{"from": "the substrate's own line", "eV": {"r²SCAN": -0.49, "HSE06": -0.47, "PBEsol": -0.46}, "initial-state_part_in_r²SCAN_eV": -0.58, "final-state_part_in_r²SCAN_eV": 0.09}, {"from": "free CF3COOH's O bonded to C", "eV": {"HSE06": -2.42, "PBEsol": -2.39}, "initial-state_part_in_r²SCAN_eV": -1.13, "final-state_part_in_r²SCAN_eV": -1.24}], "in_r²SCAN": {"bader_charge_without_and_with_the_hole_e": [-1.39, -0.79], "species'_gain_of_bader_electrons_with_the_hole": 0.32, "correction_for_the_hole's_images_already_included_eV": 2.51}}, {"line": "C 1s", "atom": "C2", "which_is": "C in C2HF3O2, bonded to 2 O and C, and to C of the surface", "atoms_like_it_with_itself": 1, "bond_lengths_ang": {"O": [1.4, 1.4], "C": [1.54], "surface C": [1.52]}, "height_over_the_clean_face's_outermost_heavy_atom_ang": -0.2, "binding_energy_eV": {"r²SCAN": 293.48, "HSE06": 293.62, "PBEsol": 293.39}, "shifts": [{"from": "free CF3COOH's C bonded to 2 O and C", "eV": {"r²SCAN": -2.92, "HSE06": -3.04, "PBEsol": -2.85}, "initial-state_part_in_r²SCAN_eV": -1.39, "final-state_part_in_r²SCAN_eV": -1.53}], "in_r²SCAN": {"bader_charge_without_and_with_the_hole_e": [1.17, 0.04], "species'_gain_of_bader_electrons_with_the_hole": 0.61, "correction_for_the_hole's_images_already_included_eV": 2.54}}, {"line": "F 1s", "atom": "F3", "which_is": "F in C2HF3O2, bonded to C", "atoms_like_it_with_itself": 3, "bond_lengths_ang": {"C": [1.34]}, "height_over_the_clean_face's_outermost_heavy_atom_ang": 2.1, "binding_energy_eV": {"r²SCAN": 692.96, "HSE06": 692.97, "PBEsol": 692.9}, "shifts": [{"from": "free CF3COOH's F bonded to C", "eV": {"r²SCAN": -1.61, "HSE06": -1.65, "PBEsol": -1.63}, "initial-state_part_in_r²SCAN_eV": -0.93, "final-state_part_in_r²SCAN_eV": -0.68}], "in_r²SCAN": {"bader_charge_without_and_with_the_hole_e": [-0.67, 0.07], "species'_gain_of_bader_electrons_with_the_hole": 0.13, "correction_for_the_hole's_images_already_included_eV": 2.72}}, {"line": "O 1s", "atom": "O4", "which_is": "O in C2HF3O2, bonded to H and C", "atoms_like_it_with_itself": 1, "bond_lengths_ang": {"H": [0.97], "C": [1.4]}, "hydrogen_bonds": ["donated to O, 2.07 Å from the H"], "height_over_the_clean_face's_outermost_heavy_atom_ang": -1.4, "binding_energy_eV": {"r²SCAN": 537.94, "HSE06": 537.95, "PBEsol": 537.87}, "shifts": [{"from": "the substrate's own line", "eV": {"r²SCAN": 0.36, "HSE06": 0.41, "PBEsol": 0.33}, "initial-state_part_in_r²SCAN_eV": -0.08, "final-state_part_in_r²SCAN_eV": 0.44}, {"from": "free CF3COOH's O bonded to H and C", "eV": {"r²SCAN": -3.42, "HSE06": -3.43, "PBEsol": -3.45}, "initial-state_part_in_r²SCAN_eV": -2.2, "final-state_part_in_r²SCAN_eV": -1.22}], "in_r²SCAN": {"bader_charge_without_and_with_the_hole_e": [-1.18, -0.73], "species'_gain_of_bader_electrons_with_the_hole": 0.29, "correction_for_the_hole's_images_already_included_eV": 2.47}}, {"line": "C 1s", "atom": "C5", "which_is": "C in C2HF3O2, bonded to 3 F and C", "atoms_like_it_with_itself": 1, "bond_lengths_ang": {"F": [1.34, 1.34, 1.35], "C": [1.54]}, "height_over_the_clean_face's_outermost_heavy_atom_ang": 0.8, "binding_energy_eV": {"r²SCAN": 297.03, "HSE06": 297.26, "PBEsol": 296.82}, "shifts": [{"from": "free CF3COOH's C bonded to 3 F and C", "eV": {"r²SCAN": -2.11, "HSE06": -2.12, "PBEsol": -2.1}, "initial-state_part_in_r²SCAN_eV": -1.21, "final-state_part_in_r²SCAN_eV": -0.9}], "in_r²SCAN": {"bader_charge_without_and_with_the_hole_e": [1.83, 0.9], "species'_gain_of_bader_electrons_with_the_hole": 0.23, "correction_for_the_hole's_images_already_included_eV": 2.63}}, {"line": "Si 2p3/2", "atom": "Si6", "which_is": "surface Si bonded to O and 2 C, and to O of the species", "atoms_like_it_with_itself": 1, "bond_lengths_ang": {"O": [1.65], "C": [1.84, 1.85], "species O": [1.66]}, "height_over_the_clean_face's_outermost_heavy_atom_ang": -1.2, "binding_energy_eV": {"r²SCAN": 106.39, "HSE06": 106.42, "PBEsol": 106.26}, "shifts": [{"from": "the substrate's own line", "eV": {"r²SCAN": -1.99, "HSE06": -2.01, "PBEsol": -1.87}, "initial-state_part_in_r²SCAN_eV": -1.81, "final-state_part_in_r²SCAN_eV": -0.18}], "in_r²SCAN": {"bader_charge_without_and_with_the_hole_e": [3.01, 2.57], "correction_for_the_hole's_images_already_included_eV": 2.46}}, {"line": "C 1s", "atom": "C7", "which_is": "surface C bonded to 3 H, and to C of the species", "atoms_like_it_with_itself": 1, "bond_lengths_ang": {"H": [1.09, 1.09, 1.09], "species C": [1.52]}, "height_over_the_clean_face's_outermost_heavy_atom_ang": 0.1, "binding_energy_eV": {"r²SCAN": 289.93, "HSE06": 289.95, "PBEsol": 289.87}, "in_r²SCAN": {"bader_charge_without_and_with_the_hole_e": [-0.03, -1.1], "correction_for_the_hole's_images_already_included_eV": 2.56}}], "agreement_of_the_functionals": {"shifts_whose_sign_they_agree_on": 8, "shifts_whose_sign_they_disagree_on": 0, "their_mean_span": "0.07 eV, or 4% of the shifts' mean size"}, "clean_face's_top_atoms'_binding_energies_in_r²SCAN_eV": ["C bonded to 3 H and Si, 0.3 Å deep: 289.12", "Si bonded to O and 3 C, 1.4 Å deep: 105.89", "O bonded to H and Si, 3.2 Å deep: 537.10", "O bonded to H and Si, 3.8 Å deep: 538.13", "O bonded to 2 Si, 4.9 Å deep: 537.47", "Si bonded to 4 O, 3.9 Å deep: 107.62", "Si bonded to 4 O, 4.1 Å deep: 108.18"], "structure": {"about": "In Å, with z along the outward normal. The atoms with lines are numbered, and the rest of the species and the slab's nearest atoms follow.", "cell_ang": [[12.048, 0.0, 0.0], [-0.184, 12.041, 0.0], [0.0, 0.0, 25.0]], "atoms": ["O1 0.00 0.00 0.00", "C2 1.21 0.70 -0.04", "F3 1.57 0.12 2.23", "O4 1.89 0.52 -1.26", "C5 2.15 0.09 1.02", "Si6 -0.56 -1.18 -1.02", "C7 0.95 2.16 0.25", "F 2.45 -1.19 0.74", "F 3.30 0.77 1.10", "H 1.41 1.04 -1.92", "H 0.28 2.55 -0.52", "H 0.46 2.27 1.22", "H 1.88 2.73 0.24", "O -0.79 -0.56 -2.53", "C -2.19 -1.62 -0.28", "C 0.63 -2.58 -1.23", "O -0.12 1.91 -3.00", "H -2.85 -0.75 -0.28", "H 0.21 -3.32 -1.92", "H 1.57 -2.22 -1.65", "H -2.68 -2.42 -0.84", "H -2.07 -1.95 0.76", "H 0.84 -3.08 -0.29", "H 3.52 -1.13 -2.38", "H 5.18 -0.88 0.31", "Si 0.86 2.60 -4.10", "H 3.64 -3.54 -0.18", "O 1.67 1.32 -4.73", "Si -1.06 0.65 -3.52", "H 0.75 5.18 0.04", "O 1.97 3.64 -3.57", "H -1.25 -4.24 0.44", "H 1.01 5.02 -1.69", "H -2.13 3.75 -0.55"]}, "run_times": ["the ground state of a slab in VASP, in PBEsol and then r²SCAN and then HSE06, with its answer to a field (145 atoms): 1,708 s on 16 vCPUs (AMD EPYC).", "a core hole of a slab in VASP, in PBEsol and then r²SCAN and then HSE06, 7 runs (145 atoms): 582 to 964 s each on 16 vCPUs (AMD EPYC, Intel Xeon)."]}